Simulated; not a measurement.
{"formula": "Sr6La2Al5Ta3O24", "space_group": "R-3m", "property": "orbital make-up of the electronic states", "method": {"name": "r²SCAN, with Löwdin's projections of the states", "program": "our DFT code", "known_error": "In our tests on 61 crystals, our DFT code and VASP agreed within 0.05 eV on a centre and 1 point on a share nine times in ten, but another choice of orbitals often changes a share by 10 to 60% of itself, and typically moves a centre by 0.1 eV, or by 0.3 for an early metal's d and 0.7 for a metal's p."}, "notes": ["Our DFT code projects the states on free atoms' orbitals, made orthogonal by Löwdin's method, and our own script averages over energy, so counts and shares are approximate.", "A shell's centre is the mean energy of the middle 80% of its filled states, over all its element's atoms, and its marks are the means around their 10% and 90% points. Its count includes its share of the bonds, so a formally empty shell has one too.", "What a shell has below the lowest energy that is counted, as in the 2s bands of N, O and F, is left out, so its count can be short.", "Energies are from the valence-band top, and states are counted down to −12 eV. A shell may have gaps between its marks, so its centre is a mean and needn't be a level. Weight in a distant band can pull a mark far out, and the centre too.", "The shares of the highest filled and the lowest empty state are means over any states that are degenerate with them. Those within 0.3 eV can differ, since a flatter band nearby can outweigh that state.", "The rest of the states lies in shells that aren't named, such as most elements' outer s, or in no orbital, as between the atoms. Most metals' empty p shells aren't projected on, so their neighbours' counts and shares take in part of that weight.", "The empty d shell of Sr is projected on for the shares, and not for the counts.", "The d shells of Sr and La are wide enough to take in part of the neighbours' states, so their weight in the filled states can be too high.", "The f shell of La is empty in the free atom, so its count is mixed in from other states, and its weight in the filled states depends much on the projection.", "r²SCAN puts the empty f levels of La too low, so their share of the lowest empty states can be too high.", "These states are calculated without spin–orbit coupling, which would split Ta 5d.", "The remaining notes are on the crystal's structure and ground state.", "In a wide-gap oxide of Ti, V, Nb, Ta, Mo or W, the gap in r²SCAN is typically 0 to 15% below the measured edge of absorption, by our tests."], "values": {"filled_shells": {"La 5d": {"electrons_per_atom": 1.1, "centre_eV": -2.52, "lower_mark_eV": -4.6, "upper_mark_eV": -0.9}, "La 4f": {"electrons_per_atom": 0.2, "centre_eV": -1.53, "lower_mark_eV": -3.9, "upper_mark_eV": -0.3}, "Al 3p": {"electrons_per_atom": 0.6, "centre_eV": -4.11, "lower_mark_eV": -5.4, "upper_mark_eV": -2.0}, "Ta 5d": {"electrons_per_atom": 2.4, "centre_eV": -4.1, "lower_mark_eV": -5.5, "upper_mark_eV": -2.6}, "O 2p": {"electrons_per_atom": 5.1, "centre_eV": -2.45, "lower_mark_eV": -4.9, "upper_mark_eV": -0.7}}, "shares_within_0.3_eV_of_the_valence_band_top_percent": {"O 2p": 95, "La 5d": 2, "La 4f": 1, "Sr 4d": 1, "the rest": 1}, "shares_within_0.3_eV_of_the_conduction_band_bottom_percent": {"Ta 5d": 64, "O 2p": 17, "Sr 4d": 8, "La 4f": 3, "La 5d": 2, "Al 3p": 1, "the rest": 5}, "shares_of_the_highest_filled_state_percent": {"O 2p": 96, "La 4f": 4, "the rest": 1}, "shares_of_the_lowest_empty_state_percent": {"Ta 5d": 59, "O 2p": 17, "Sr 4d": 11, "La 5d": 6, "La 4f": 1, "the rest": 6}}, "structure": {"cell": {"a": 5.466, "c": 53.711}, "sites": [["Sr", "6c", 0, 0, 0.06], ["Sr", "6c", 0, 0, 0.1877], ["Sr", "6c", 0, 0, 0.437], ["La", "6c", 0, 0, 0.3145], ["Al", "3a", 0, 0, 0], ["Al", "6c", 0, 0, 0.1246], ["Al", "6c", 0, 0, 0.3737], ["Ta", "3b", 0, 0, 0.5], ["Ta", "6c", 0, 0, 0.2504], ["O", "18h", 0.1636, 0.8364, 0.1453], ["O", "18h", 0.1645, 0.8355, 0.6467], ["O", "18h", 0.1637, 0.8363, 0.8959], ["O", "18h", 0.1647, 0.8353, 0.3944]], "relaxed_in": "r²SCAN", "starting_structure": "a calculated one from the Materials Project"}, "ground_state": {"method": "r²SCAN", "program": "our DFT code", "energy_above_hull_meV_per_atom": 9, "magnetic_order": "none"}, "run_times": {"this_property": ["Our DFT code, r²SCAN single point with density of states, 2 runs (40 atoms, 6×6×6 k-mesh, 12×12×12 k-mesh for the density of states): 1.9 to 2.3 min each on 16 vCPUs (AMD EPYC).", "Of these, the runs added for the analysis of the shells (methods run: r²SCAN) used 30 vCPU-minutes.", "Of these, the runs added for the analysis of the band edges (methods run: r²SCAN) used 37 vCPU-minutes.", "A calculation may also rest on runs that weren't added for it."]}}